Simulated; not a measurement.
{"formula": "Sr2Ag3In4Ga", "space_group": "P-4m2", "property": "electric field gradients and quadrupole couplings", "method": {"name": "r²SCAN", "program": "dft", "known_error": "In our tests on 74 crystals, 83 quadrupole couplings of various elements lay typically 10% from the measured ones, and within 25% four times in five, though small ones can be far off."}, "notes": ["The gradients are for atoms at rest. Vzz is the tensor's principal value of largest size. A coupling is the size of eQVzz/h, for the isotope's tabulated quadrupole moment Q (Stone, IAEA, INDC(NDS)-0833, 2021). A site's number counts its element's sites in the structure's order.", "Spin–orbit coupling is left out, which can move the gradients at and beside In. In our tests it moved some heavy elements' by next to nothing, and Bi's in Bi₂Se₃ by over half."], "caution": "Some of these results are doubtful; see the notes after them.", "structure": {"cell": {"a": 4.607, "c": 11.875}, "sites": [["Sr", "2g", 0, 0.5, 0.2461], ["Ag", "1a", 0, 0, 0], ["Ag", "2g", 0, 0.5, 0.6392], ["In", "1c", 0.5, 0.5, 0.5], ["In", "1d", 0, 0, 0.5], ["In", "2g", 0, 0.5, 0.8687], ["Ga", "1b", 0.5, 0.5, 0]], "relaxed_in": "r²SCAN", "starting_structure": "a calculated one from the Alexandria database"}, "values": {"sites": {"Sr": {"Vzz_1e21_V_per_m2": 2.33, "asymmetry": 0.52, "isotope": "87Sr", "quadrupole_coupling_size_MHz": 17.2, "highest_NQR_line_MHz": 2.8}, "Ag1": {"Vzz_1e21_V_per_m2": -2.17, "asymmetry": 0.0}, "Ag2": {"Vzz_1e21_V_per_m2": -2.41, "asymmetry": 0.27}, "In1": {"Vzz_1e21_V_per_m2": -5.75, "asymmetry": 0.0, "isotope": "115In", "quadrupole_coupling_size_MHz": 107, "highest_NQR_line_MHz": 17.9}, "In2": {"Vzz_1e21_V_per_m2": -5.05, "asymmetry": 0.0, "isotope": "115In", "quadrupole_coupling_size_MHz": 94.2, "highest_NQR_line_MHz": 15.7}, "In3": {"Vzz_1e21_V_per_m2": -1.81, "asymmetry": 0.98, "isotope": "115In", "quadrupole_coupling_size_MHz": 33.9, "highest_NQR_line_MHz": 5.18}, "Ga": {"Vzz_1e21_V_per_m2": -3.25, "asymmetry": 0.0, "Vzz_axis": "along c", "isotope": "69Ga", "quadrupole_coupling_size_MHz": 13.5, "highest_NQR_line_MHz": 6.73}}}, "ground_state": {"method": "r²SCAN", "program": "dft", "energy_above_hull_meV_per_atom": 36, "magnetic_order": "none"}, "notes_on_the_results": {"notes": ["At Ga, a coarser mesh of k-points changes the gradient by 5%.", "By Löwdin's projections, Ga's p orbital along the axis of Vzz holds 0.79 electrons, and the two across it 0.74 each on average. These counts move charge from anions to cations, so they compare only between sites with like neighbours, and to about 0.03 electron. In our tests an imbalance of under 0.2 electron followed the gradient poorly.", "At Sr, Ag1, Ag2, In1, In2 and In3, a coarser mesh of k-points may change the gradient by up to a quarter, or by 0.04 × 10²¹ V/m² where it is small.", "Where the asymmetry is near 1, Vzz's sign and axis say little."]}, "run_times": {"this_property": ["r²SCAN single point with electric field gradients, 2 runs (10 atoms): 18 s (768 k-points) and 28 s (1,568 k-points) on 16 vCPUs (AMD EPYC).", "r²SCAN single point (10 atoms, 384 k-points): 55 s on 4 vCPUs (AMD EPYC).", "Together these used 16 vCPU-minutes."]}}